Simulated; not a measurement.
{"material": "amorphous Zr₁O₁.₄₅N₀.₃₆ on SiGe", "family": "amorphous insulators on silicon, germanium and other cubic channels", "design": {"channel": "SiGe", "host": "Zr", "guest": null, "share": 0.4, "nitrogen": 0.2}, "what": "one periodic stack of amorphous Zr₁O₁.₄₅N₀.₃₆ and SiGe(001), with two interfaces", "formula": "Zr42Ge44N18O73Si44", "method": "A stack is periodic, with two abrupt interfaces on SiGe(001), and has no native oxide, interlayer, hydrogen or fixed charge. The insulator has just enough extra anions to take the electrons of the faces' cut bonds. The channel is an unstrained, ordered cell of eight atoms, and not a random alloy. The insulator was melted and quenched between the faces by the learned potential PET-MAD, with every mass set to 25 u, under restraints that keep the channel whole, its back bonds free of anions, the anions apart and the film unpolarised. Then r²SCAN relaxed it for up to about eight steps at one k-point, with the channel's inner planes held, and lined up the two sides by the potentials at their atoms. The insulator's edges are medians over 6 cells of the glass alone, which PET-MAD quenched and r²SCAN relaxed. They are from PBE0 with 1/ε∞ of exact exchange, in one snapshot of PET-MAD's zero-point and 300 K vibrations. The channel's edges are HSE06's at r²SCAN's lattice, with the valence edge raised as spin–orbit coupling raises r²SCAN's. The code is our DFT code, but for the channel's lattice and spin–orbit shift and the glass's ε∞, which are VASP's.", "check_against_measurements": {"summary": "This method failed its check, against internal photoemission from one group on 12 channels and photoemission from seven groups on silicon. Between channels, a change in the insulator's conduction edge over the channel's valence edge was 0.68 eV off (root mean square), where 0.5 was allowed and predicting no change gives 0.70. A change of insulator was 0.69 eV off for electrons, against 0.64, and 0.87 for holes, against 0.92. Without silica, both were about twice as far off as predicting no change. Against internal photoemission, the conduction edges of insulators other than silica lay 0.5 eV too low on silicon, on average, and 0.5 eV too high on germanium. Barriers for holes were 0.7 eV too high on average, and Al₂O₃'s and HfO₂'s on silicon 0.9 to 2.3 eV too high. Nine of the alloy channels weren't compared, SiGe among them. The channel's gap, which the barrier for electrons subtracts, is unchecked, as are the density, the permittivity and the bonds.", "properties": {}}, "caveats": ["The potential feels no long-range field, and it sets where the ions near the interface end up, and so the interface's dipole. Melting eight pairs again in r²SCAN moved their mean barriers by up to 0.7 eV, and the standard errors leave that out.", "A stack has a gap if r²SCAN gives it over 0.3 eV at its one k-point. The others are averaged in, and the mean is unsound if they are the majority.", "By our own rule, a cell is partly crystallised if its cations' strongest Bragg peak is over half a perfect crystal's. Glassy ones have 0.15 to 0.4 of it, and some lie between.", "The hybrid's gaps of these glasses can miss those of real films by about 2 eV either way. Silica's is 9.9 eV against a measured 8.9 (Afanas'ev and Stesmans, 2000)."], "this_stack": {"electron_barrier_ev": 0.859, "hole_barrier_ev": 2.398, "r2scan_gap_at_one_k_point_ev": 1.021}, "mean_of_all_stacks": {"electron_barrier_ev": 1.095, "hole_barrier_ev": 2.163, "percent_with_a_gap": 70.0}, "partly_crystallised": false, "strongest_bragg_peak_of_the_cations": 0.296, "mean_atom_of_the_channel_faces": {"bonds_to_insulator_anions": 2.0, "bonds_to_insulator_cations": 0.0, "bonds_along_the_face": 0.0, "share_with_under_four_bonds": 0.0}, "largest_force_left_ev_angstrom": 0.09, "quench_ps": 13.8, "structure_from_learned_potential": {"lattice_angstrom": [[11.106, 0.0, 0.0], [0.0, 11.106, 0.0], [0.0, 0.0, 30.638]], "sites_fractional": [["Si", 0.0014, 0.9815, 0.4546], ["Ge", 0.284, 0.2722, 0.4515], ["Si", 0.9922, 0.5276, 0.4607], ["Ge", 0.2093, 0.7329, 0.4569], ["Si", 0.4899, 0.0075, 0.4451], ["Ge", 0.6923, 0.2196, 0.4567], ["Si", 0.498, 0.474, 0.4577], ["Ge", 0.7782, 0.7685, 0.4527], ["Si", 0.1119, 0.3817, 0.4168], ["Ge", 0.3734, 0.1302, 0.3994], ["Si", 0.1188, 0.8721, 0.4048], ["Ge", 0.3792, 0.6235, 0.4168], ["Si", 0.6175, 0.3737, 0.4061], ["Ge", 0.8754, 0.1243, 0.4156], ["Si", 0.6237, 0.8763, 0.4092], ["Ge", 0.8826, 0.6255, 0.405], ["Si", 0.0016, 0.2517, 0.3675], ["Ge", 0.243, 0.9982, 0.3607], ["Si", 0.0024, 0.7495, 0.3601], ["Ge", 0.2451, 0.5014, 0.3676], ["Si", 0.5043, 0.2522, 0.3592], ["Ge", 0.7491, 0.0032, 0.3644], ["Si", 0.5013, 0.7461, 0.3659], ["Ge", 0.7471, 0.4999, 0.363], ["Si", 0.1223, 0.125, 0.3172], ["Ge", 0.3778, 0.375, 0.3172], ["Si", 0.1223, 0.625, 0.3172], ["Ge", 0.3778, 0.875, 0.3172], ["Si", 0.6223, 0.125, 0.3172], ["Ge", 0.8778, 0.375, 0.3172], ["Si", 0.6223, 0.625, 0.3172], ["Ge", 0.8778, 0.875, 0.3172], ["Si", 0.0027, 0.0, 0.2719], ["Ge", 0.2472, 0.25, 0.2719], ["Si", 0.0027, 0.5, 0.2719], ["Ge", 0.2472, 0.75, 0.2719], ["Si", 0.5027, 0.0, 0.2719], ["Ge", 0.7472, 0.25, 0.2719], ["Si", 0.5027, 0.5, 0.2719], ["Ge", 0.7472, 0.75, 0.2719], ["Si", 0.1223, 0.375, 0.2266], ["Ge", 0.3778, 0.125, 0.2266], ["Si", 0.1223, 0.875, 0.2266], ["Ge", 0.3778, 0.625, 0.2266], ["Si", 0.6223, 0.375, 0.2266], ["Ge", 0.8778, 0.125, 0.2266], ["Si", 0.6223, 0.875, 0.2266], ["Ge", 0.8778, 0.625, 0.2266], ["Si", 0.0027, 0.25, 0.1812], ["Ge", 0.2472, 0.0, 0.1812], ["Si", 0.0027, 0.75, 0.1812], ["Ge", 0.2472, 0.5, 0.1812], ["Si", 0.5027, 0.25, 0.1812], ["Ge", 0.7472, 0.0, 0.1812], ["Si", 0.5027, 0.75, 0.1812], ["Ge", 0.7472, 0.5, 0.1812], ["Si", 0.1223, 0.125, 0.1359], ["Ge", 0.3778, 0.375, 0.1359], ["Si", 0.1223, 0.625, 0.1359], ["Ge", 0.3778, 0.875, 0.1359], ["Si", 0.6223, 0.125, 0.1359], ["Ge", 0.8778, 0.375, 0.1359], ["Si", 0.6223, 0.625, 0.1359], ["Ge", 0.8778, 0.875, 0.1359], ["Si", 0.9979, 0.0052, 0.0899], ["Ge", 0.2479, 0.2446, 0.0908], ["Si", 0.0046, 0.5007, 0.0904], ["Ge", 0.2505, 0.7479, 0.0876], ["Si", 0.5092, 0.9955, 0.0905], ["Ge", 0.7482, 0.2511, 0.0873], ["Si", 0.4984, 0.5105, 0.0907], ["Ge", 0.7568, 0.7429, 0.0909], ["Si", 0.1177, 0.369, 0.0468], ["Ge", 0.3771, 0.1135, 0.0466], ["Si", 0.1207, 0.8806, 0.0469], ["Ge", 0.3804, 0.6238, 0.0378], ["Si", 0.6289, 0.3991, 0.0471], ["Ge", 0.8759, 0.1209, 0.0384], ["Si", 0.6405, 0.875, 0.047], ["Ge", 0.8996, 0.6329, 0.0429], ["Si", 0.0181, 0.2385, 0.9978], ["Ge", 0.2234, 0.0128, 0.9966], ["Si", 0.0248, 0.7618, 0.9946], ["Ge", 0.262, 0.4537, 0.9952], ["Si", 0.4911, 0.2698, 0.0159], ["Ge", 0.7958, 0.9476, 0.9919], ["Si", 0.5305, 0.7507, 0.0003], ["Ge", 0.7449, 0.5449, 0.9963], ["Zr", 0.3531, 0.4526, 0.7893], ["Zr", 0.4805, 0.2129, 0.6973], ["Zr", 0.0533, 0.9102, 0.8945], ["O", 0.6456, 0.6747, 0.9795], ["N", 0.1226, 0.3012, 0.6266], ["O", 0.5042, 0.3821, 0.6641], ["O", 0.2146, 0.324, 0.7889], ["O", 0.7093, 0.2373, 0.7977], ["O", 0.208, 0.719, 0.5938], ["O", 0.3851, 0.3452, 0.9906], ["N", 0.0038, 0.4393, 0.8693], ["N", 0.6718, 0.1928, 0.6094], ["N", 0.3194, 0.5702, 0.7396], ["Zr", 0.1012, 0.2887, 0.8992], ["Zr", 0.9757, 0.4246, 0.6112], ["Zr", 0.3252, 0.1668, 0.781], ["Zr", 0.7953, 0.7376, 0.9196], ["O", 0.0558, 0.527, 0.5665], ["O", 0.9528, 0.7901, 0.5777], ["O", 0.6528, 0.769, 0.8752], ["Zr", 0.1537, 0.6379, 0.7397], ["N", 0.7093, 0.9389, 0.9415], ["Zr", 0.0904, 0.6913, 0.5473], ["O", 0.2826, 0.2589, 0.8826], ["Zr", 0.8349, 0.4129, 0.8982], ["O", 0.926, 0.9962, 0.8572], ["O", 0.7802, 0.778, 0.7868], ["O", 0.7049, 0.9094, 0.5916], ["Zr", 0.5618, 0.9135, 0.9077], ["O", 0.4483, 0.2947, 0.7601], ["O", 0.7387, 0.4819, 0.8499], ["O", 0.4432, 0.8196, 0.6032], ["O", 0.2157, 0.0175, 0.586], ["O", 0.9455, 0.7379, 0.8826], ["Zr", 0.0842, 0.6108, 0.8591], ["Zr", 0.1033, 0.2954, 0.6982], ["Zr", 0.7274, 0.0401, 0.6429], ["O", 0.2117, 0.8132, 0.5102], ["O", 0.5671, 0.1138, 0.4708], ["O", 0.8229, 0.0562, 0.6985], ["O", 0.0612, 0.4672, 0.726], ["Zr", 0.8292, 0.8779, 0.7341], ["N", 0.2328, 0.9458, 0.9409], ["O", 0.8428, 0.0611, 0.7823], ["O", 0.2836, 0.3128, 0.6975], ["O", 0.0426, 0.9261, 0.6527], ["Zr", 0.8684, 0.5181, 0.7087], ["O", 0.6616, 0.276, 0.5128], ["O", 0.3182, 0.9057, 0.6738], ["O", 0.7898, 0.8323, 0.665], ["O", 0.9779, 0.3021, 0.9512], ["Zr", 0.4644, 0.2378, 0.5278], ["Zr", 0.3183, 0.3603, 0.6313], ["O", 0.2621, 0.5189, 0.8453], ["N", 0.751, 0.7322, 0.5103], ["O", 0.6663, 0.6335, 0.5903], ["N", 0.5052, 0.725, 0.6818], ["O", 0.4721, 0.0817, 0.9114], ["O", 0.9115, 0.11, 0.6011], ["N", 0.9173, 0.8432, 0.9652], ["O", 0.4572, 0.8278, 0.7847], ["O", 0.1326, 0.1492, 0.9902], ["Zr", 0.4862, 0.896, 0.7161], ["O", 0.4313, 0.0665, 0.5548], ["O", 0.1474, 0.7358, 0.6822], ["N", 0.1819, 0.7713, 0.8702], ["O", 0.6951, 0.52, 0.6854], ["O", 0.5884, 0.5225, 0.4963], ["O", 0.8799, 0.4966, 0.4939], ["Zr", 0.5945, 0.2144, 0.9243], ["Zr", 0.0817, 0.0986, 0.6207], ["O", 0.5943, 0.1968, 0.9879], ["O", 0.2139, 0.4244, 0.9384], ["O", 0.2906, 0.1777, 0.5013], ["Zr", 0.0264, 0.0713, 0.7965], ["O", 0.5528, 0.514, 0.7622], ["O", 0.3913, 0.9443, 0.4763], ["O", 0.6608, 0.2377, 0.7001], ["O", 0.3409, 0.5431, 0.6481], ["N", 0.7571, 0.2345, 0.8938], ["N", 0.4107, 0.3586, 0.4758], ["O", 0.0092, 0.2265, 0.8369], ["N", 0.9995, 0.2278, 0.7523], ["O", 0.4163, 0.0704, 0.7343], ["O", 0.3677, 0.0541, 0.8282], ["O", 0.383, 0.1752, 0.6416], ["O", 0.3972, 0.8579, 0.8762], ["Zr", 0.3155, 0.7255, 0.6435], ["N", 0.0947, 0.6284, 0.4803], ["O", 0.1057, 0.1115, 0.9057], ["Zr", 0.3724, 0.4437, 0.8966], ["Zr", 0.2619, 0.9985, 0.5191], ["N", 0.5552, 0.9906, 0.6611], ["Zr", 0.6141, 0.7717, 0.6253], ["Zr", 0.7848, 0.2105, 0.5602], ["O", 0.9241, 0.7064, 0.7157], ["Zr", 0.408, 0.0074, 0.6165], ["N", 0.8072, 0.3953, 0.5838], ["Zr", 0.7327, 0.5532, 0.5331], ["Zr", 0.7067, 0.3599, 0.6454], ["Zr", 0.7793, 0.1089, 0.8454], ["Zr", 0.0166, 0.3794, 0.795], ["O", 0.527, 0.3707, 0.9189], ["O", 0.1583, 0.9859, 0.8428], ["O", 0.3793, 0.6034, 0.9233], ["O", 0.0019, 0.9282, 0.7479], ["Zr", 0.6294, 0.8372, 0.8099], ["O", 0.9498, 0.5778, 0.6463], ["O", 0.4663, 0.8217, 0.9592], ["O", 0.2091, 0.8074, 0.7637], ["N", 0.809, 0.5535, 0.9407], ["O", 0.1301, 0.1109, 0.6835], ["O", 0.9058, 0.8785, 0.4739], ["Zr", 0.2943, 0.7633, 0.9257], ["Zr", 0.8159, 0.2086, 0.7386], ["Zr", 0.1522, 0.9359, 0.7094], ["O", 0.646, 0.9219, 0.7463], ["O", 0.1321, 0.7116, 0.9621], ["Zr", 0.8207, 0.8853, 0.5413], ["O", 0.06, 0.5849, 0.7972], ["N", 0.881, 0.3502, 0.6746], ["Zr", 0.6428, 0.4074, 0.8049], ["O", 0.4036, 0.3393, 0.5743], ["O", 0.6386, 0.9932, 0.8454], ["O", 0.0919, 0.029, 0.4924], ["O", 0.8395, 0.419, 0.7662], ["O", 0.7996, 0.0545, 0.5239], ["Zr", 0.2898, 0.0752, 0.8908], ["Zr", 0.9629, 0.7606, 0.6503], ["Zr", 0.4918, 0.5463, 0.7005], ["O", 0.4797, 0.4149, 0.8375], ["O", 0.1904, 0.0578, 0.7623], ["Zr", 0.293, 0.8667, 0.82]]}, "structure_after_r2scan": {"lattice_angstrom": [[11.106, 0.0, 0.0], [0.0, 11.106, 0.0], [0.0, 0.0, 30.638]], "sites_fractional": [["Si", 0.998, 0.98, 0.4546], ["Ge", 0.284, 0.2706, 0.4512], ["Si", 0.9917, 0.527, 0.4604], ["Ge", 0.2071, 0.7323, 0.4559], ["Si", 0.4897, 0.0061, 0.4445], ["Ge", 0.6905, 0.2201, 0.4559], ["Si", 0.4955, 0.4729, 0.4577], ["Ge", 0.7761, 0.7681, 0.4522], ["Si", 0.1108, 0.3785, 0.418], ["Ge", 0.3721, 0.1292, 0.3993], ["Si", 0.1167, 0.8723, 0.4048], ["Ge", 0.3772, 0.6243, 0.4177], ["Si", 0.6147, 0.3741, 0.406], ["Ge", 0.873, 0.1248, 0.4165], ["Si", 0.623, 0.8742, 0.409], ["Ge", 0.881, 0.6247, 0.405], ["Si", 0.0001, 0.251, 0.3674], ["Ge", 0.2421, 0.9964, 0.3602], ["Si", 0.0007, 0.7491, 0.3598], ["Ge", 0.244, 0.4998, 0.3681], ["Si", 0.5027, 0.2513, 0.3589], ["Ge", 0.7483, 0.0022, 0.3645], ["Si", 0.4997, 0.7451, 0.3656], ["Ge", 0.7463, 0.4981, 0.3624], ["Si", 0.1223, 0.125, 0.3172], ["Ge", 0.3778, 0.375, 0.3172], ["Si", 0.1223, 0.625, 0.3172], ["Ge", 0.3778, 0.875, 0.3172], ["Si", 0.6223, 0.125, 0.3172], ["Ge", 0.8778, 0.375, 0.3172], ["Si", 0.6223, 0.625, 0.3172], ["Ge", 0.8778, 0.875, 0.3172], ["Si", 0.0027, 0.0, 0.2719], ["Ge", 0.2472, 0.25, 0.2719], ["Si", 0.0027, 0.5, 0.2719], ["Ge", 0.2472, 0.75, 0.2719], ["Si", 0.5027, 0.0, 0.2719], ["Ge", 0.7472, 0.25, 0.2719], ["Si", 0.5027, 0.5, 0.2719], ["Ge", 0.7472, 0.75, 0.2719], ["Si", 0.1223, 0.375, 0.2266], ["Ge", 0.3778, 0.125, 0.2266], ["Si", 0.1223, 0.875, 0.2266], ["Ge", 0.3778, 0.625, 0.2266], ["Si", 0.6223, 0.375, 0.2266], ["Ge", 0.8778, 0.125, 0.2266], ["Si", 0.6223, 0.875, 0.2266], ["Ge", 0.8778, 0.625, 0.2266], ["Si", 0.0027, 0.25, 0.1812], ["Ge", 0.2472, 0.0, 0.1812], ["Si", 0.0027, 0.75, 0.1812], ["Ge", 0.2472, 0.5, 0.1812], ["Si", 0.5027, 0.25, 0.1812], ["Ge", 0.7472, 0.0, 0.1812], ["Si", 0.5027, 0.75, 0.1812], ["Ge", 0.7472, 0.5, 0.1812], ["Si", 0.1223, 0.125, 0.1359], ["Ge", 0.3778, 0.375, 0.1359], ["Si", 0.1223, 0.625, 0.1359], ["Ge", 0.3778, 0.875, 0.1359], ["Si", 0.6223, 0.125, 0.1359], ["Ge", 0.8778, 0.375, 0.1359], ["Si", 0.6223, 0.625, 0.1359], ["Ge", 0.8778, 0.875, 0.1359], ["Si", 0.9969, 0.0061, 0.0899], ["Ge", 0.2479, 0.244, 0.0908], ["Si", 0.0031, 0.5015, 0.0905], ["Ge", 0.2498, 0.7479, 0.088], ["Si", 0.5076, 0.997, 0.0905], ["Ge", 0.7478, 0.251, 0.0875], ["Si", 0.498, 0.5103, 0.0906], ["Ge", 0.7555, 0.7439, 0.0908], ["Si", 0.1168, 0.3693, 0.0473], ["Ge", 0.3776, 0.115, 0.0456], ["Si", 0.12, 0.8811, 0.0474], ["Ge", 0.3772, 0.6233, 0.0372], ["Si", 0.6273, 0.3973, 0.0472], ["Ge", 0.8746, 0.1217, 0.0378], ["Si", 0.637, 0.8747, 0.0468], ["Ge", 0.8974, 0.6329, 0.0421], ["Si", 0.0197, 0.2385, 0.9988], ["Ge", 0.2217, 0.0135, 0.9971], ["Si", 0.0215, 0.7657, 0.995], ["Ge", 0.2604, 0.4516, 0.9959], ["Si", 0.4904, 0.2716, 0.0145], ["Ge", 0.7906, 0.9481, 0.9927], ["Si", 0.528, 0.7492, 0.0005], ["Ge", 0.7414, 0.543, 0.9963], ["Zr", 0.3534, 0.4493, 0.79], ["Zr", 0.4816, 0.2111, 0.6975], ["Zr", 0.0507, 0.9074, 0.895], ["O", 0.6422, 0.6724, 0.9795], ["N", 0.1248, 0.2976, 0.6269], ["O", 0.5056, 0.3798, 0.6643], ["O", 0.2156, 0.3206, 0.7885], ["O", 0.7108, 0.2336, 0.7964], ["O", 0.2061, 0.7214, 0.5942], ["O", 0.3838, 0.3453, 0.9884], ["N", 0.002, 0.4353, 0.8683], ["N", 0.6719, 0.1883, 0.6092], ["N", 0.3198, 0.5656, 0.7394], ["Zr", 0.0972, 0.2857, 0.9], ["Zr", 0.9774, 0.4212, 0.6104], ["Zr", 0.3256, 0.1632, 0.7805], ["Zr", 0.7936, 0.7363, 0.9205], ["O", 0.0607, 0.5233, 0.5666], ["O", 0.9524, 0.7845, 0.5772], ["O", 0.6527, 0.7697, 0.876], ["Zr", 0.1532, 0.6348, 0.7396], ["N", 0.7049, 0.9414, 0.9419], ["Zr", 0.092, 0.6876, 0.5467], ["O", 0.2795, 0.2581, 0.8845], ["Zr", 0.8308, 0.4138, 0.8968], ["O", 0.9245, 0.9914, 0.8573], ["O", 0.7843, 0.7784, 0.7881], ["O", 0.7066, 0.9057, 0.5919], ["Zr", 0.5601, 0.9133, 0.9076], ["O", 0.45, 0.2905, 0.7606], ["O", 0.7376, 0.4842, 0.8483], ["O", 0.4453, 0.8161, 0.6033], ["O", 0.2179, 0.0142, 0.5859], ["O", 0.9437, 0.7332, 0.8836], ["Zr", 0.0814, 0.6082, 0.8593], ["Zr", 0.1058, 0.2907, 0.6982], ["Zr", 0.7291, 0.0363, 0.6429], ["O", 0.2142, 0.81, 0.5097], ["O", 0.5688, 0.1114, 0.4702], ["O", 0.824, 0.0507, 0.6987], ["O", 0.0633, 0.4622, 0.7259], ["Zr", 0.8313, 0.8722, 0.7344], ["N", 0.2304, 0.9463, 0.9415], ["O", 0.8437, 0.0566, 0.7821], ["O", 0.2863, 0.3075, 0.697], ["O", 0.0442, 0.9221, 0.6521], ["Zr", 0.8697, 0.5135, 0.7087], ["O", 0.6616, 0.2727, 0.5126], ["O", 0.3193, 0.9019, 0.6741], ["O", 0.7923, 0.8271, 0.6648], ["O", 0.9774, 0.3006, 0.9523], ["Zr", 0.4648, 0.2338, 0.527], ["Zr", 0.3209, 0.3573, 0.6307], ["O", 0.2625, 0.5148, 0.8457], ["N", 0.7481, 0.7315, 0.5097], ["O", 0.6703, 0.6314, 0.5907], ["N", 0.5064, 0.7213, 0.6822], ["O", 0.469, 0.0814, 0.9112], ["O", 0.9126, 0.1077, 0.6011], ["N", 0.9139, 0.845, 0.9652], ["O", 0.4574, 0.828, 0.7858], ["O", 0.1343, 0.1508, 0.9898], ["Zr", 0.4874, 0.8932, 0.7166], ["O", 0.4316, 0.0639, 0.5547], ["O", 0.1478, 0.7319, 0.682], ["N", 0.1803, 0.7677, 0.8703], ["O", 0.6978, 0.5167, 0.6857], ["O", 0.5863, 0.5201, 0.4966], ["O", 0.8813, 0.4985, 0.4948], ["Zr", 0.5911, 0.2154, 0.9227], ["Zr", 0.0826, 0.093, 0.6205], ["O", 0.5921, 0.1982, 0.9858], ["O", 0.2097, 0.4264, 0.9395], ["O", 0.2905, 0.1738, 0.5006], ["Zr", 0.0263, 0.067, 0.7966], ["O", 0.5507, 0.5093, 0.7629], ["O", 0.3925, 0.9432, 0.4763], ["O", 0.6625, 0.2327, 0.6993], ["O", 0.3421, 0.5405, 0.6472], ["N", 0.7546, 0.2368, 0.8921], ["N", 0.4095, 0.3566, 0.4761], ["O", 0.0059, 0.2221, 0.8365], ["N", 0.0014, 0.2224, 0.7522], ["O", 0.418, 0.0676, 0.7339], ["O", 0.3647, 0.0532, 0.8284], ["O", 0.3879, 0.172, 0.6414], ["O", 0.3924, 0.8594, 0.8773], ["Zr", 0.3161, 0.723, 0.6429], ["N", 0.094, 0.628, 0.4799], ["O", 0.1016, 0.1089, 0.9057], ["Zr", 0.3693, 0.4418, 0.8978], ["Zr", 0.2613, 0.9948, 0.5187], ["N", 0.5572, 0.9847, 0.6612], ["Zr", 0.616, 0.7684, 0.626], ["Zr", 0.7848, 0.2066, 0.5602], ["O", 0.9258, 0.7017, 0.7155], ["Zr", 0.4094, 0.0045, 0.6162], ["N", 0.8077, 0.3914, 0.5838], ["Zr", 0.7316, 0.5538, 0.5325], ["Zr", 0.7078, 0.3572, 0.6454], ["Zr", 0.7809, 0.1074, 0.845], ["Zr", 0.017, 0.3762, 0.7948], ["O", 0.5285, 0.374, 0.9187], ["O", 0.1571, 0.9822, 0.8436], ["O", 0.3751, 0.6026, 0.9237], ["O", 0.0034, 0.9238, 0.7479], ["Zr", 0.6316, 0.8363, 0.8103], ["O", 0.9518, 0.573, 0.6461], ["O", 0.465, 0.8205, 0.9592], ["O", 0.2107, 0.8028, 0.7634], ["N", 0.8049, 0.5517, 0.9405], ["O", 0.1303, 0.1065, 0.6835], ["O", 0.9037, 0.875, 0.4733], ["Zr", 0.2919, 0.7632, 0.9265], ["Zr", 0.8174, 0.204, 0.7381], ["Zr", 0.1532, 0.9324, 0.7093], ["O", 0.6474, 0.916, 0.7464], ["O", 0.1277, 0.7158, 0.9621], ["Zr", 0.8208, 0.8817, 0.5412], ["O", 0.0611, 0.5805, 0.7971], ["N", 0.8813, 0.3457, 0.6742], ["Zr", 0.6403, 0.4022, 0.8053], ["O", 0.407, 0.3348, 0.5744], ["O", 0.6397, 0.9933, 0.8455], ["O", 0.0891, 0.0246, 0.493], ["O", 0.8434, 0.4158, 0.7663], ["O", 0.8025, 0.051, 0.5237], ["Zr", 0.2874, 0.0736, 0.891], ["Zr", 0.9651, 0.7559, 0.6495], ["Zr", 0.4897, 0.5435, 0.7011], ["O", 0.4789, 0.4092, 0.838], ["O", 0.1916, 0.052, 0.7626], ["Zr", 0.2914, 0.8638, 0.8203]]}, "definitions": "The barrier for holes is the channel's valence edge less the insulator's, and that for electrons is the insulator's conduction edge less the channel's. By our own rule, the glass's valence edge passes over one filled level for every 20 anions, which in oxides usually puts it 0.2 to 0.7 eV under the highest, and with nitrogen can put it further. Its conduction edge passes over up to as many empty levels that are spread over fewer than ten atoms.", "run_times": ["r²SCAN and HSE06 on the channel's crystal in our DFT code (8 atoms): 40 s on 16 vCPUs (AMD EPYC).", "melt, quench and vibrations of the glass with PET-MAD, 6 runs (101 atoms): 2,112 to 2,162 s each on 4 vCPUs (AMD EPYC).", "r²SCAN relaxation of the glass in our DFT code, 6 runs (101 atoms): 88 to 740 s each on 16 vCPUs (AMD EPYC).", "levels of the glass in our DFT code, once with HSE06 and twice with dielectric-dependent PBE0, 6 runs (101 atoms): 194 to 850 s each on 16 vCPUs (AMD EPYC, Intel Xeon).", "melt and quench of the insulator on the channel with PET-MAD, 10 runs (221 atoms): 585 to 2,025 s each on 16 vCPUs (AMD EPYC, Intel Xeon).", "r²SCAN relaxation of the stack in our DFT code, 10 runs (221 atoms): 168 to 364 s each on 16 vCPUs (AMD EPYC)."]}